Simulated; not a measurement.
{"property": "XPS core-level shifts at a defect", "host": "wurtzite GaN", "formula": "GaN", "space_group": "P6_3mc", "defect": "As on a site of N next to an interstitial H", "symbol": "As_N–H_i(-1)", "charge": -1, "series": ["Core-level shifts of As in wurtzite GaN", "Core-level shifts of the host's atoms around a guest on a site of N next to an interstitial H in wurtzite GaN"], "method": "Every value is calculated by DFT, and not measured, in the plane-wave PAW program VASP 6.6.1. The cell has 156 sites, on a lattice from r²SCAN in our DFT code, with one mean-value k-point, a cutoff of 410 eV, a finer grid for the density than usual and the PAW files As_GW, Ga_d_GW, H and N. The start is the lowest state of this charge in an earlier search of many sites, shapes and spins, in r²SCAN and HSE06. Its relaxation is in the meta-GGA r²SCAN, as a closed shell. That state's bonds, charges and core levels are used to choose at most three atoms, within 5.5 Å of the defect. On that structure, r²SCAN, the screened hybrid HSE06 and the GGA PBEsol give each one's binding energy as the difference of two total energies (ΔSCF), without and with a whole core hole. Its electron leaves the cell, the valence electrons relax, and the atoms and the other core electrons are held. The hole has no spin, and there is no spin–orbit coupling. Such an energy holds a constant of the PAW file, so only its shift is given, from a reference in the same supercell. Our own code aligns each cell with the perfect one by its far atoms' core levels, and takes out the potential of a charged defect's images, as Kumagai and Oba's point charges (Phys. Rev. B 89, 195205) in the crystal's calculated static permittivity. Bader charges are from critic2, with the smooth valence density summed in the whole density's basins, so they can differ from all-electron ones. The warm-ups start from neutral atoms' density, which in a charged cell draws a harmless warning from VASP's mixer (BRMIX).", "definitions": "A positive shift is to a higher binding energy. It's that between two peaks of one sample, with one Fermi level, in the limit of few defects. A defect that moves the Fermi level also moves all the peaks together, which isn't counted. A charged defect's own potential is counted, with no screening by free carriers or by a nearby defect of the other sign. The initial-state part is from the Kohn–Sham core level in the ground state, and the screening part is the rest, which is negative where the electrons screen the hole better than at the reference. The final state is the one that an SCF with a closed shell reached, and there are no satellites, widths or intensities. Few atoms lie beside a dilute defect, so a shift doesn't show that its peak could be seen. A small v is a vacancy.", "lab_check": "This method missed its lab check, whose mark was a mean miss of 25%. On 36 shifts of a host's atom with one or two known bonds changed, r²SCAN's mean miss was 0.63 eV, or 56% of the measured shifts' mean size (59% in HSE06 and 52% in PBEsol). Of the 34 that were measured at 0.3 eV or more, it gave 33 the right sign and 1 almost no shift, but it gave the smaller shift of Si–H in silicon the wrong sign. All are lines of O, C, Si, Ge or As, so no metal's line was checked, and none was measured at a lone defect in a bulk crystal. They are of the same bond at a surface, at an interface or in a film, where its strain, screening and charge differ. Our shift was too large in 13 of the 14 where our defect was charged (mostly O–H), and too small in 15 of the 22 where it was neutral. On 6 shifts between two forms of a guest, mostly in heavily doped or implanted samples, r²SCAN's mean miss was 2.55 eV (89%), with every sign right. Most of that miss is from two shifts in SiO₂ between forms of opposite charge, which it made about 2.5 times too large.", "known_error": "In our tests in r²SCAN, a cell about twice as large moved 35 shifts at 16 charged defects by a mean 0.02 eV (1.5% of their mean size) and at most 0.08, and 12 shifts at 6 neutral ones by a mean 0.04 eV (6%) and at most 0.15, at a deep defect in silicon. A cutoff of 600 eV with harder PAW files for the light elements moved 20 shifts by a mean 0.01 eV (0.7%). Like atoms' core levels in the perfect cells differ by up to 0.04 eV, and mostly by under 0.01, so a shift of under 0.1 eV means little. Searching 61 defects again, with three times the random moves, found a lower state at 7 of their 183 stable charges (4%).", "notes": ["H has no core level.", "This PAW file for As freezes the shallow 3d shell that holds the hole, which can put its shifts off, above all beside O or F. "], "lines": [{"line": "As 3d", "atom": "As1", "which": "the defect's own As", "neighbours_in_r²SCAN": "4 Ga at 2.26 to 2.30 Å", "Bader_charge_in_r²SCAN_e": -0.94, "against": "the line of As_Ga(+2) in the same crystal", "shift_eV": {"r²SCAN": -5.51, "HSE06": -5.6, "PBEsol": -5.13}, "agreement_between_methods": "The three methods agree on the sign. They span 0.47 eV, or 9% of their mean size.", "parts_in_r²SCAN_eV": {"initial_state": -5.56, "screening": 0.05}, "alignment_and_images_included_in_r²SCAN_eV": -0.92, "reference_sites_in_r²SCAN": [{"neighbours": "4 N at 1.83 to 1.84 Å", "Bader_charge_e": 2.1}]}, {"line": "Ga 2p", "atom": "Ga3", "which": "the Ga whose bonds the defect changes most, or one of several such, which is on or near a site of its own, 1.6 Å from the nearest part of the defect", "neighbours_in_r²SCAN": "1 H at 1.61 Å, 3 N at 1.99 to 2.00 Å and 1 As at 2.30 Å", "Bader_charge_in_r²SCAN_e": 1.44, "against": "the line of Ga in the perfect crystal", "shift_eV": {"r²SCAN": -1.1, "HSE06": -1.12, "PBEsol": -1.06}, "agreement_between_methods": "The three methods agree on the sign. They span 0.06 eV, or 5% of their mean size.", "parts_in_r²SCAN_eV": {"initial_state": -0.81, "screening": -0.29}, "alignment_and_images_included_in_r²SCAN_eV": -0.24, "reference_sites_in_r²SCAN": [{"neighbours": "4 N at 1.95 Å", "Bader_charge_e": 1.61}]}, {"line": "N 1s", "atom": "N13", "which": "of the N at and around the defect, the one with the largest initial-state shift, which is on or near a site of its own, 2.4 Å from the nearest part of the defect", "neighbours_in_r²SCAN": "4 Ga at 1.91 to 1.99 Å", "Bader_charge_in_r²SCAN_e": -1.62, "against": "the line of N in the perfect crystal", "shift_eV": {"r²SCAN": -0.95, "HSE06": -0.97, "PBEsol": -0.91}, "agreement_between_methods": "The three methods agree on the sign. They span 0.06 eV, or 6% of their mean size.", "parts_in_r²SCAN_eV": {"initial_state": -0.9, "screening": -0.05}, "alignment_and_images_included_in_r²SCAN_eV": -0.24, "reference_sites_in_r²SCAN": [{"neighbours": "4 Ga at 1.95 Å", "Bader_charge_e": -1.61}]}], "structure_in_r²SCAN": {"shape": "One As lies on a 4-fold site of N, with 4 Ga at 2.26 to 2.30 Å. One H lies between the sites, with 3 Ga at 1.61 to 1.91 Å. Those two atoms are 3.91 Å apart.", "largest_force_eV_per_Å": 0.03, "triplet_above_the_closed_shell_at_this_structure_and_k_point_eV": 2.35, "nearest_and_most_shifted_atoms": {"columns": "atom, x, y and z (Å from the defect's middle), Bader charge (e), and initial-state shift (eV; As 3d, Ga 2p and N 1s) from its own site in the perfect crystal, or for one of the defect's own atoms from its reference", "rows": ["As1 -1.589 -0.913 -0.685 -0.94 -5.56", "H2 1.589 0.914 0.686 -0.54 –", "Ga3 0.290 0.163 0.093 +1.44 -0.81", "Ga4 3.097 -0.015 -0.037 +1.63 -0.58", "Ga5 1.539 2.684 -0.037 +1.63 -0.59", "N6 3.145 -0.082 1.945 -1.60 -0.47", "N7 1.501 2.766 1.944 -1.60 -0.47", "Ga8 -1.683 -3.050 0.032 +1.40 -0.22", "Ga9 -3.490 0.068 0.034 +1.39 -0.21", "Ga10 -1.677 -0.965 -2.950 +1.41 -0.23", "N11 3.167 1.826 -0.755 -1.61 -0.62", "N12 -0.103 -0.059 2.042 -1.60 -0.71", "N13 -0.093 1.920 -0.766 -1.62 -0.90", "N14 1.620 -1.048 -0.769 -1.62 -0.88", "Ga15 3.078 1.779 2.527 +1.61 -0.27", "Ga16 1.517 -0.974 2.564 +1.61 -0.34"]}, "references": {"As_Ga(+2)": "One As lies on a 4-fold site of Ga, with 4 N at 1.83 to 1.84 Å."}, "primitive_cell_Å": ["3.1839 0.0000 0.0000", "-1.5920 2.7574 0.0000", "0.0000 0.0000 5.1846"], "supercell_matrix": [[3, -1, 1], [-2, -3, 2], [1, -2, -2]], "nearest_image_Å": 12.6}, "run_times": ["r²SCAN relaxation in VASP, with core levels and a triplet's single point, 2 runs (156 to 157 atoms): 820 to 1,257 s each on 16 vCPUs (AMD EPYC, Intel Xeon).", "r²SCAN relaxation of the perfect cell in VASP, with core levels (156 atoms): 701 s on 16 vCPUs (AMD EPYC).", "r²SCAN single point in VASP, and its Bader charges in critic2, 3 runs (156 to 157 atoms): 484 to 707 s each on 16 vCPUs (AMD EPYC, Intel Xeon).", "r²SCAN single points without a core hole and with each, in VASP, from a semilocal warm-up, 4 runs (156 to 157 atoms): 970 to 1,460 s each on 16 vCPUs (AMD EPYC).", "HSE06 single point without a core hole, in VASP, from a semilocal warm-up, 3 runs (156 to 157 atoms): 2,065 to 3,312 s each on 16 vCPUs (AMD EPYC).", "HSE06 single point with a core hole, in VASP, from a semilocal warm-up, 6 runs (156 to 157 atoms): 1,604 to 3,353 s each on 16 vCPUs (AMD EPYC, Intel Xeon).", "PBEsol single points without a core hole and with each, in VASP, from a semilocal warm-up, 4 runs (156 to 157 atoms): 443 to 1,265 s each on 16 vCPUs (AMD EPYC, Intel Xeon).", "PBEsol single point without a core hole, in VASP, from a semilocal warm-up (156 atoms): 181 s on 16 vCPUs (Intel Xeon)."]}